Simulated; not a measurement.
{"material": "amorphous SiO₂/largely crystalline HfO₂ with an oxide layer of 75% Sr and 25% Ba", "family": "dipole layers between amorphous silica and largely crystalline hafnia", "design": {"dopant": "Ba", "codopant": "Sr", "share": 75}, "added_cations_1e14_per_cm2": {"Ba": 1.81, "Sr": 5.44}, "method": "Learned potentials made this structure. NEP89 quenched the two films, and PET-MAD relaxed them, and then, with every mass set to 25 u, melted the middle of the stack at 5000 K, held it at 3200 K for 4.5 ps, cooled it to 1400 K in 9 ps and then to 100 K, and relaxed it. r²SCAN at 500 eV (PAW, Γ point, dipole correction) then relaxed it for up to 12 steps, towards 0.12 eV/Å. Atoms tagged 0 stayed where the potentials put them, and those tagged 2 moved as one body. The undoped stacks' and crystalline oxides' values were calculated beforehand in the DFT code, with the same PAW files. A threshold shift is the vacuum step of a blank, which is the same stack with a layer of HfO₂, less this stack's.", "check_against_measurements": "This method missed its check: for six elements, differences between mean shifts were 0.32 V off, where 0.25 was allowed and predicting no change gives 0.44. That supports a large change's direction, and not its size. The other quantities are unchecked. No measured shift was compared for Ba. Measured with Sr alone, in other stacks: the most negative of five caps of unknown dose (Kirsch et al., Applied Physics Letters, 2008), whose shifts were 0.25 to 0.6 V in size (Sivasubramani et al., VLSI Symposium 2007).", "limits": "There is no silicon channel, gate metal or fixed charge, and the layer was put at the interface by hand. The potentials have no explicit long-range electrostatics. PET-MAD's energies favour large dipoles more than r²SCAN's do, so it probably exaggerates differences between layers. The slab's free faces can set its gap. The melt's height is fixed by an assumed volume for each oxide, which the added thickness mostly repeats.", "note": "This is one small glass. Its step scatters from glass to glass by 0.6 to 1.2 V, depending on the layer, so only the mean of many is a prediction. A state's shares are as the DFT code divides it among the atoms, and another division would give other shares.", "zero_of_the_shifts": "The blank only adds HfO₂ to HfO₂, which should shift nothing, yet its vacuum step lies 0.26 ± 0.05 V from that of the stack with no layer, for an unknown cause. So the zero of these shifts is unsure by about that much, and those from the blank were mostly more negative than the measured ones.", "threshold_shift_of_all_cells_V": {"mean": -1.08, "standard_error": 0.088, "cells": 127, "mean_from_the_stack_with_no_layer": -0.823}, "r2SCAN": {"vacuum_step_hafnia_less_silica_eV": -2.542, "slab_gap_eV": 2.401, "highest_filled_state_shares": {"O": 0.95, "Si": 0.04, "Hf": 0.0, "Sr": 0.02, "Ba": 0.0}, "lowest_empty_state_shares": {"O": 0.41, "Si": 0.0, "Hf": 0.59, "Sr": 0.0, "Ba": 0.0}, "threshold_shift_V": 0.867, "largest_force_left_eV_per_angstrom": 0.209, "dopants": {"Ba": {"effective_coordination_number": 5.49, "oxygen_bond_angstrom": 2.659, "share_of_its_oxygens_on_Si": 0.5, "share_of_its_oxygens_on_Hf": 0.6}, "Sr": {"effective_coordination_number": 4.96, "oxygen_bond_angstrom": 2.495, "share_of_its_oxygens_on_Si": 0.65, "share_of_its_oxygens_on_Hf": 0.39}}, "Si_O_Si_bridges": 41, "oxygens_on_one_Si": 14, "O_O_bonds": 0}, "structure_from_the_learned_potentials": {"cell_angstrom": [10.5, 10.5, 29.0], "elements": "O O O Si O O O Si Si Si O O O O Si O O O O O O O O O O Si Si O O O Si Si O Si O O Si O O O Si Si Si O Si O O Si O O O O O O O O Si O Si O O Si Si O Si O Si Si O Si O O O Hf O O Hf O O Hf O O O Hf O O Hf Hf Hf O O Hf Hf O O O Hf Hf O O O O O O O Hf O Hf Hf Hf O O O O O O O Hf O O Hf O O Hf O Hf O O O Hf Hf O Hf O O O O O O O O Hf Hf O Sr Sr Sr Sr Sr O O O Sr Ba Ba O O O O O", "tags": "1001110110101101100000101001101011100010000010100111001000101100001101112212211111121222211122112122221221111212122211112211211111112121122221211111111111111111", "positions_angstrom": [[8.615, 10.322, 11.74], [8.244, 7.063, 5.022], [1.873, 1.411, 6.841], [2.897, 3.714, 12.012], [2.147, 5.214, 12.308], [2.534, 6.21, 9.937], [1.326, 9.439, 7.11], [7.872, 4.778, 12.858], [9.586, 2.675, 9.374], [7.905, 9.722, 8.317], [8.127, 2.05, 9.698], [9.821, 8.393, 6.3], [6.739, 5.886, 12.736], [4.074, 3.519, 13.063], [4.308, 3.884, 6.23], [1.047, 0.009, 11.113], [5.779, 3.281, 9.86], [9.495, 9.501, 8.647], [7.973, 9.884, 5.107], [5.726, 4.216, 5.507], [7.394, 2.097, 5.374], [3.8, 10.243, 7.335], [1.823, 2.514, 12.331], [7.485, 3.846, 7.424], [7.398, 5.817, 9.19], [7.238, 3.66, 5.811], [0.405, 1.994, 6.59], [0.02, 2.328, 10.622], [10.392, 1.095, 13.06], [1.698, 5.361, 7.577], [2.414, 7.734, 16.534], [2.68, 9.256, 7.958], [3.324, 3.734, 10.437], [2.303, 9.489, 11.174], [7.504, 3.464, 11.873], [7.784, 0.582, 7.437], [1.443, 4.853, 6.047], [3.001, 4.612, 5.536], [6.371, 1.159, 11.332], [8.394, 4.509, 5.032], [8.338, 4.94, 8.282], [3.43, 1.327, 7.231], [1.965, 6.646, 8.516], [0.536, 7.417, 8.573], [7.074, 10.16, 11.258], [4.382, 4.26, 7.834], [9.477, 4.255, 9.233], [0.031, 8.687, 7.703], [7.431, 8.528, 7.279], [2.647, 9.443, 9.575], [3.392, 10.035, 12.162], [6.314, 9.099, 12.134], [0.649, 3.451, 5.954], [0.347, 5.81, 5.243], [7.051, 9.646, 9.681], [4.195, 2.248, 6.143], [9.213, 5.822, 5.558], [9.158, 5.789, 7.185], [6.946, 2.547, 10.67], [9.852, 1.128, 5.71], [3.006, 7.373, 15.092], [0.753, 1.444, 11.722], [8.248, 0.815, 5.883], [3.086, 7.684, 7.898], [8.273, 8.459, 5.864], [10.147, 2.132, 7.986], [2.664, 6.587, 11.5], [4.312, 3.342, 9.202], [3.798, 1.894, 8.703], [9.172, 10.471, 13.276], [1.747, 7.953, 11.713], [7.761, 3.992, 14.33], [9.125, 1.129, 21.702], [5.201, 9.965, 22.403], [1.378, 6.596, 17.04], [3.927, 2.823, 23.6], [5.4, 6.286, 22.09], [1.712, 9.495, 19.771], [9.515, 7.939, 21.259], [2.616, 4.662, 19.609], [0.819, 3.071, 16.08], [6.62, 4.894, 18.272], [8.855, 3.96, 17.486], [2.821, 7.848, 23.347], [9.571, 8.102, 17.96], [1.033, 4.499, 21.907], [5.294, 2.752, 22.06], [7.754, 1.086, 23.238], [0.363, 6.495, 21.89], [4.496, 6.367, 19.914], [1.719, 6.539, 20.281], [7.672, 0.838, 19.863], [2.58, 4.502, 23.21], [3.382, 9.803, 23.795], [8.964, 3.958, 21.427], [7.164, 6.877, 21.079], [10.462, 2.697, 22.167], [10.43, 2.493, 17.713], [6.0, 8.234, 22.892], [6.849, 6.073, 23.588], [3.787, 4.406, 21.565], [6.315, 4.471, 21.683], [1.648, 9.152, 16.703], [8.715, 9.607, 23.201], [1.126, 8.443, 22.437], [7.275, 4.719, 16.197], [4.389, 9.645, 19.867], [5.315, 9.701, 17.739], [8.01, 4.009, 19.502], [7.976, 7.707, 22.762], [6.434, 7.931, 18.343], [9.123, 2.756, 23.72], [9.514, 10.034, 19.741], [1.45, 2.832, 23.772], [1.551, 6.257, 23.651], [1.105, 0.84, 22.232], [3.684, 7.892, 17.71], [8.102, 7.994, 19.567], [0.811, 4.275, 18.684], [3.61, 4.937, 17.924], [10.212, 9.936, 21.639], [3.854, 7.876, 21.689], [9.753, 0.615, 17.048], [3.0, 0.768, 19.565], [6.138, 0.143, 23.978], [5.22, 6.217, 17.96], [5.587, 9.759, 15.82], [9.107, 2.272, 19.366], [4.03, 0.76, 17.895], [3.156, 7.99, 19.8], [10.079, 5.934, 17.646], [9.42, 5.188, 12.784], [7.887, 4.399, 23.086], [1.307, 1.174, 18.494], [6.418, 1.024, 21.674], [8.936, 5.977, 19.338], [2.981, 2.73, 19.791], [6.648, 2.838, 23.568], [9.279, 6.132, 23.098], [3.804, 1.026, 21.724], [4.006, 6.114, 23.609], [0.324, 9.824, 18.078], [2.68, 1.222, 23.371], [5.684, 3.562, 15.85], [0.078, 6.972, 13.884], [8.13, 9.452, 15.987], [10.075, 3.193, 14.159], [4.541, 8.826, 13.724], [6.185, 7.057, 10.654], [7.024, 0.101, 18.158], [4.135, 6.882, 12.025], [9.066, 6.046, 15.958], [4.705, 5.56, 14.098], [5.954, 1.842, 14.013], [3.345, 2.807, 16.549], [8.167, 0.745, 14.263], [6.592, 2.61, 19.918], [9.61, 9.09, 13.955], [6.002, 6.277, 16.07], [7.248, 9.457, 20.755]]}, "structure_after_r2SCAN": {"cell_angstrom": [10.5, 10.5, 29.0], "elements": "O O O Si O O O Si Si Si O O O O Si O O O O O O O O O O Si Si O O O Si Si O Si O O Si O O O Si Si Si O Si O O Si O O O O O O O O Si O Si O O Si Si O Si O Si Si O Si O O O Hf O O Hf O O Hf O O O Hf O O Hf Hf Hf O O Hf Hf O O O Hf Hf O O O O O O O Hf O Hf Hf Hf O O O O O O O Hf O O Hf O O Hf O Hf O O O Hf Hf O Hf O O O O O O O O Hf Hf O Sr Sr Sr Sr Sr O O O Sr Ba Ba O O O O O", "tags": "1001110110101101100000101001101011100010000010100111001000101100001101112212211111121222211122112122221221111212122211112211211111112121122221211111111111111111", "positions_angstrom": [[8.665, 10.376, 11.606], [8.244, 7.063, 5.022], [1.873, 1.411, 6.841], [2.879, 3.782, 12.006], [2.227, 5.343, 12.317], [2.507, 6.201, 9.934], [1.326, 9.439, 7.11], [7.922, 4.823, 12.864], [9.576, 2.7, 9.367], [7.905, 9.722, 8.317], [8.096, 2.123, 9.703], [9.821, 8.393, 6.3], [6.797, 5.954, 12.776], [4.024, 3.612, 13.104], [4.308, 3.884, 6.23], [1.02, 0.117, 10.872], [5.747, 3.312, 9.909], [9.495, 9.501, 8.647], [7.973, 9.884, 5.107], [5.726, 4.216, 5.507], [7.394, 2.097, 5.374], [3.8, 10.243, 7.335], [1.796, 2.592, 12.304], [7.485, 3.846, 7.424], [7.403, 5.803, 9.208], [7.238, 3.66, 5.811], [0.405, 1.994, 6.59], [-0.062, 2.405, 10.678], [10.531, 0.966, 13.017], [1.698, 5.361, 7.577], [2.151, 8.487, 16.309], [2.68, 9.256, 7.958], [3.306, 3.766, 10.434], [2.248, 9.586, 11.1], [7.458, 3.49, 11.949], [7.784, 0.582, 7.437], [1.443, 4.853, 6.047], [3.001, 4.612, 5.536], [6.374, 1.196, 11.371], [8.394, 4.509, 5.032], [8.338, 4.94, 8.282], [3.43, 1.327, 7.231], [1.965, 6.646, 8.516], [0.536, 7.417, 8.573], [7.091, 10.215, 11.252], [4.382, 4.26, 7.834], [9.5, 4.278, 9.209], [0.031, 8.687, 7.703], [7.431, 8.528, 7.279], [2.716, 9.433, 9.565], [3.254, 10.242, 12.102], [6.381, 9.158, 12.188], [0.649, 3.451, 5.954], [0.347, 5.81, 5.243], [7.03, 9.668, 9.678], [4.195, 2.248, 6.143], [9.213, 5.822, 5.558], [9.158, 5.789, 7.185], [6.931, 2.589, 10.705], [9.852, 1.128, 5.71], [2.646, 7.892, 14.912], [0.779, 1.48, 11.661], [8.248, 0.815, 5.883], [3.086, 7.684, 7.898], [8.273, 8.459, 5.864], [10.147, 2.132, 7.986], [2.668, 6.704, 11.441], [4.3, 3.349, 9.206], [3.798, 1.894, 8.703], [9.212, 10.455, 13.15], [1.72, 8.044, 11.656], [7.844, 4.155, 14.406], [8.716, 1.872, 21.393], [4.793, 10.709, 22.094], [1.187, 7.445, 17.096], [3.519, 3.566, 23.292], [4.992, 7.029, 21.781], [1.474, 10.218, 19.326], [9.133, 8.708, 20.978], [2.504, 5.436, 19.248], [0.666, 3.968, 15.903], [6.43, 5.698, 17.981], [8.674, 4.737, 17.331], [2.412, 8.592, 23.038], [9.274, 8.851, 17.687], [0.624, 5.242, 21.599], [4.886, 3.496, 21.751], [7.346, 1.829, 22.93], [-0.045, 7.238, 21.581], [4.144, 7.033, 19.539], [1.445, 7.272, 20.063], [7.42, 1.613, 19.552], [2.172, 5.245, 22.901], [2.973, 10.547, 23.487], [8.574, 4.729, 21.166], [6.773, 7.635, 20.758], [10.054, 3.44, 21.858], [10.287, 3.337, 17.536], [5.591, 8.978, 22.583], [6.441, 6.817, 23.279], [3.378, 5.149, 21.256], [5.906, 5.215, 21.374], [1.379, 9.913, 16.368], [8.306, 10.35, 22.892], [0.718, 9.187, 22.129], [7.166, 5.346, 15.968], [4.142, 10.36, 19.636], [5.139, 10.392, 17.448], [7.752, 4.767, 19.251], [7.567, 8.451, 22.453], [6.204, 8.631, 18.013], [8.715, 3.499, 23.411], [9.29, 10.848, 19.401], [1.041, 3.575, 23.464], [1.142, 7.0, 23.342], [0.696, 1.583, 21.923], [3.488, 8.674, 17.391], [7.822, 8.732, 19.28], [0.631, 5.081, 18.492], [3.409, 5.67, 17.477], [9.803, 10.679, 21.33], [3.446, 8.619, 21.38], [9.655, 1.574, 16.669], [2.803, 1.5, 19.229], [5.73, 0.886, 23.669], [4.978, 6.937, 17.568], [5.42, 10.28, 15.547], [8.937, 3.067, 19.189], [3.758, 1.366, 17.525], [2.818, 8.718, 19.46], [9.888, 6.696, 17.512], [9.478, 5.142, 12.734], [7.478, 5.143, 22.777], [1.076, 1.962, 18.306], [6.009, 1.768, 21.365], [8.773, 6.74, 19.206], [3.014, 3.496, 19.314], [6.24, 3.582, 23.26], [8.871, 6.875, 22.789], [3.396, 1.77, 21.416], [3.597, 6.857, 23.3], [0.031, 10.645, 17.701], [2.271, 1.965, 23.062], [5.555, 4.244, 15.655], [0.164, 6.978, 13.741], [7.752, 9.068, 15.505], [9.928, 2.967, 14.191], [4.436, 9.076, 13.612], [6.288, 7.138, 10.646], [6.764, 0.914, 17.851], [4.145, 7.084, 11.89], [8.853, 6.785, 15.8], [4.61, 5.787, 13.895], [6.046, 2.089, 14.127], [3.177, 3.444, 16.199], [8.199, 0.777, 14.091], [6.363, 3.368, 19.574], [9.533, 9.029, 13.782], [5.886, 6.98, 15.703], [7.042, 10.229, 20.42]]}, "run_times": ["melt and quench of 2 cells with the learned potential PET-MAD, 64 runs (160 atoms): 2,636 to 7,212 s each on 4 vCPUs (AMD EPYC, Intel Xeon).", "r²SCAN relaxation, 127 runs (160 atoms): 93 to 1,221 s each on 16 vCPUs (AMD EPYC, Intel Xeon).", "HSE06 single point, 4 runs (160 atoms): 686 to 1,504 s each on 16 vCPUs (AMD EPYC, Intel Xeon)."]}